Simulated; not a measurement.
{"formula": "Nb2W5Mo5", "space_group": "C2/m", "property": "Bader charges", "method": {"name": "r²SCAN, with Bader's analysis of the density", "program": "our DFT code", "known_error": "In our tests on over 100 crystals, our DFT code's and VASP's mean charges of an element differed by 0.01 e in the median, and by about 0.3 e at most, in perchlorates, where our DFT code's match a calculation with all the electrons."}, "notes": ["Sites are numbered by element in the order of the structure's list, and are given only where an element's atoms differ by 0.05 e or more.", "A Bader charge is not an oxidation state: in a salt it's usually smaller, and in an alloy it also counts how the atoms share the space.", "Our own script averages the atoms' charges, and gives any maximum of the density on a bond between two like atoms of a non-metal or metalloid to those atoms.", "Electrons between the atoms, as in an electride, count as an atom's unless the density has a maximum there.", "The values leave out spin–orbit coupling."], "values": {"mean_charges_e": {"Nb": 0.78, "W": -0.28, "Mo": -0.03}, "charges_of_unlike_sites_e": {"W1": -0.28, "W2": -0.32, "W3": -0.25, "Mo1": 0.02, "Mo2": -0.04, "Mo3": -0.05}, "mean_basin_volumes_Å3": {"Nb": 13.7, "W": 17.4, "Mo": 15.7}}, "structure": {"cell": {"a": 9.546, "b": 4.495, "c": 9.532, "beta": 109.4}, "sites": [["Nb", "4i", 0.4167, 0, 0.7509], ["W", "2a", 0, 0, 0], ["W", "4i", 0.0858, 0, 0.7501], ["W", "4i", 0.1649, 0, 0.4985], ["Mo", "2d", 0, 0.5, 0.5], ["Mo", "4i", 0.251, 0, 0.2499], ["Mo", "4i", 0.3322, 0, 0.0013]], "relaxed_in": "r²SCAN", "starting_structure": "a calculated one from the Alexandria database"}, "ground_state": {"method": "r²SCAN", "program": "our DFT code", "energy_above_hull_meV_per_atom": 10, "magnetic_order": "none"}, "run_times": {"this_property": ["Our DFT code, r²SCAN single point with Bader charges (12 atoms, 540 k-points): 23 s on 16 vCPUs (AMD EPYC)."]}}